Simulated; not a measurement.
{"step": "Si(CH3)(OC(CH3)(CHC(CH3)(O)))* → SiOC(CH3)(CHC(CH3)(O))* + CH3*", "face": "Co(0001)", "about": "Part of a network of reactions for the thermal atomic layer deposition of Co on itself. The slab was cut from the crystal at rev-vdW-DF2's lattice (a = 2.478, c = 4.003 Å), and is 6.0 Å thick, with its lowest 50% of atoms held. It's a magnet in rev-vdW-DF2, with up to 1.7 μB on an atom, and the learned potentials that proposed its structures take no spin. In rev-vdW-DF2's tests of this slab with Cl, CO and an adatom, a finer k-mesh than the energies' moved an energy of adsorption by up to 0.02 eV (1.2%), a wider cell (where the site was the same) by 0.01 eV (0.7%), and more held layers by 0.02 eV (0.9%), where the percentages are of those energies' mean size. r²SCAN+rVV10 makes the clean slab a stronger magnet than rev-vdW-DF2 does (1.80 μB an atom against 1.67), and can stand apart on it: counted from CH₄ and H₂, it puts a C atom 0.67 eV higher, against at most 0.13 on the pure metals without spin.", "method": "Plane-wave PAW DFT in our DFT code. rev-vdW-DF2 made the structures and vibrations, from starts that learned potentials proposed, and r²SCAN+rVV10, optB88-vdW and RPBE are single points on those structures. optB88-vdW is close kin to rev-vdW-DF2, so their agreement shows little, and RPBE has no dispersion, so it binds large fragments too weakly. A star marks what is adsorbed. Each fragment is alone in its cell on a clean face, where a film that grows is crowded and rough. Energies are electronic, with no zero-point energy unless they say so. The slab is Co64, with its lowest 32 atoms held, in a cell of 0.85 nm² by 22.5 Å, with a dipole correction. Its k-mesh is 2×2 shifted for structures and 3×3 shifted for energies, which are extrapolated from a Gaussian smearing of 0.2 eV. Each energy had a search for lower electronic states. rev-vdW-DF2's also tested for a magnet, and the other methods have spin only where it found one. Wavenumbers are with the slab held still, so by the reduced mass the stretch of a bond to one of its atoms is too low, by up to about half where that atom is much the lighter. Reactants and products are each at their lowest found, and apart, from runs that aren't among those timed here. Atoms count as bonded within 1.22 times the sum of their covalent radii plus 0.1 Å, and hollows of different stacking aren't told apart.", "search": "The learned potential PET-MAD began 18 scans and 40 guesses with the bonds half made, and refined the lowest, which it also tried at 24 other places. Another learned potential climbed from 32 copies of the lowest tops. DFT tried 2 of the lowest paths, and a lower one may exist. Moves between sites and conformers are taken to be faster than the step. One calculator jumped between all these structures, which is the likely cause of any warning on its trajectory's energy.", "known_errors": ["Against 15 barriers of small molecules on Ru, Rh, Ir and NiAl, derived from measurements (three are those of functionals that match molecular beams, one of them RPBE), the mean absolute error was 0.41 eV (46% of the mean size) in rev-vdW-DF2, 0.50 (55%) in r²SCAN+rVV10, 0.35 (39%) in optB88-vdW and 0.16 (18%) in RPBE. On average rev-vdW-DF2 put the 7 from the gas 0.56 eV (77%) too low, the 5 splittings on the surface 0.29 eV (31%) too low and the 3 recombinations 0.28 eV (22%) too high. In rev-vdW-DF2, 29 differences between them of over 0.2 eV (0.87 on average) were 58% off, and 86% had the right sign. So rev-vdW-DF2 missed our pass mark (0.2 eV and 25%, with differences under 50% off and 85% right in sign). RPBE met it. Trends between faces are barely tested. No measured case had a halogen, a precursor or a large ligand, or was on Mo or a silicide.", "A random 162 steps were searched again on PET-MAD alone, about three times as hard and from another seed. In rev-vdW-DF2 its top was over 0.1 eV lower (about 14% of a typical barrier) in 24, and that much higher in 11. Only 10 of the lower ones were converged saddles that lead to the products, and those were at most 0.5 eV lower.", "As a test of the program alone, VASP made r²SCAN+rVV10 single points on the same structures for 1099 steps of smaller fragments without spin. Its barriers differed from our DFT code's by a mean 0.004 eV (0.6% of their mean size), and by at most 0.03."], "outcome": "The top is a saddle that was converged on DFT's forces, with a negative curvature along its mode. DFT relaxations from its two sides gave the structures before and after it. Those could stop at 0.05 eV/Å, so either may be a shelf and no true minimum.", "top_above_the_reactants_eV": {"r²SCAN+rVV10": 2.17, "optB88-vdW": 1.73, "RPBE": 1.84}, "reaction_energy_eV": {"rev-vdW-DF2": 0.68, "r²SCAN+rVV10": 0.8, "optB88-vdW": 0.68, "RPBE": 0.63, "range": "0.17 eV, 24% of their mean size (0.12 eV without RPBE)", "signs": "agree"}, "rates": {"about": "By transition-state theory, at kT/h over the highest in free energy of the top and the two sides, with no tunnelling, diffusion or count of equivalent paths. Where two fragments meet, a constant is per site, and is to be multiplied by both coverages. The adsorbate's atoms vibrate harmonically on a rigid slab, with imaginary modes and those under 50 cm⁻¹ raised to that, which understates the entropy of what is loosely bound.", "°C": [200, 300, 400], "forward": {"rev-vdW-DF2_zero_point_change_to_the_top_eV": -0.05, "rev-vdW-DF2_prefactor_over_the_top_at_300_°C_per_s": "8.1e+12", "log10_rate_constant_per_s": {"rev-vdW-DF2": [-5.4, -2.1, 0.1], "r²SCAN+rVV10": [-9.7, -5.7, -2.9], "optB88-vdW": [-5.0, -1.9, 0.4], "RPBE": [-6.3, -2.9, -0.5], "range": [4.7, 3.8, 3.3], "range_without_RPBE": [4.7, 3.8, 3.3]}}, "backward": {"rev-vdW-DF2_zero_point_change_to_the_top_eV": -0.02, "rev-vdW-DF2_prefactor_over_the_top_at_300_°C_per_s": "1.2e+13", "log10_rate_constant_per_s": {"rev-vdW-DF2": [1.7, 3.7, 5.1], "r²SCAN+rVV10": [-1.3, 1.2, 3.0], "optB88-vdW": [2.1, 4.1, 5.4], "RPBE": [0.3, 2.5, 4.1], "range": [3.4, 2.9, 2.4], "range_without_RPBE": [3.4, 2.9, 2.4]}}}, "in_rev-vdW-DF2": {"apart": {"Si(CH3)(OC(CH3)(CHC(CH3)(O)))*": "Si to 3 Co; C to 1 Co (×2); C to 3 Co; O to 2 Co", "CH3*": "C to 3 Co", "SiOC(CH3)(CHC(CH3)(O))*": "C to 1 Co; O to 3 Co; Si to 3 Co"}, "along_the_path": {"before": {"eV_against_the_top_on_the_structures_mesh": -1.55, "parting_C1–Si5_Å": 1.88, "bonded": "Si to 3 Co; C to 1 Co (×2); C to 2 Co; O to 2 Co"}, "top": {"eV_against_the_top_on_the_structures_mesh": 0.0, "parting_C1–Si5_Å": 2.59, "bonded": "C to 1 Co (×4); Si to 4 Co; O to 2 Co"}, "after": {"eV_against_the_top_on_the_structures_mesh": -0.83, "parting_C1–Si5_Å": 3.75, "bonded": "C to 3 Co; Si to 3 Co; C to 1 Co (×2); C to 2 Co; O to 2 Co"}}, "at_the_top": {"bonds_to_the_slab_Å": {"C1–Co(s)": [2.08], "Si5–Co(s)": [2.15, 2.18, 2.48, 2.56], "C7–Co(s)": [2.08], "C12–Co(s)": [2.18], "C14–Co(s)": [2.04], "O19–Co(s)": [2.01, 2.07]}, "own_bonds_Å": {"Si5–O6": 1.68, "O6–C7": 1.43, "C7–C8": 1.51, "C7–C12": 1.45, "C12–C14": 1.46, "C14–C15": 1.51, "C14–O19": 1.36}, "bader_charge_e": -0.52, "bader_charges_e": {"C1": -0.3, "Si5": 1.27, "O6": -1.3, "C7": 0.35, "C8": 0.04, "C12": -0.14, "C14": 0.48, "C15": 0.03, "O19": -1.05}, "work_function_eV": {"clean": 5.21, "with_it": 4.23}, "d_band_centre_of_the_bonded_atoms_when_clean_eV": -1.39, "moment_of_the_cell_μB": {"clean": 106.89, "with_it": 104.03}, "largest_move_of_a_slab_atom_Å": 0.37, "wavenumbers_cm-1": "195i 60 84 92 116 143 151 171 172 199 220 227 249 269 291 304 351 363 388 405 444 513 575 605 618 681 804 821 861 923 980 990 1001 1045 1145 1156 1194 1229 1341 1345 1361 1365 1387 1400 1402 1419 1423 2855 2898 2902 2928 2962 2963 2996 3001 3002 3014", "structure_Å": "C1 0.00 0.00 2.41; H2 1.07 -0.25 2.51; H3 -0.51 -0.64 3.15; H4 -0.18 1.04 2.71; Si5 -2.15 -1.18 1.58; O6 -2.52 -2.35 2.73; C7 -2.58 -3.70 2.26; C8 -1.52 -4.51 2.97; H9 -1.58 -5.58 2.71; H10 -0.51 -4.14 2.72; H11 -1.66 -4.40 4.06; C12 -3.88 -4.32 2.08; H13 -3.94 -5.35 2.45; C14 -5.18 -3.65 2.02; C15 -6.27 -4.10 2.96; H16 -6.09 -3.66 3.96; H17 -7.26 -3.74 2.60; H18 -6.30 -5.19 3.05; O19 -5.22 -2.35 1.64; Co(s) -0.34 -0.01 0.36; Co(s) -4.00 -1.98 0.01; Co(s) -1.45 -2.15 -0.20; Co(s) -2.83 0.17 0.00; Co(s) -2.73 -4.17 0.23; Co(s) -5.22 -4.26 0.07; Co(s) -6.47 -2.04 0.08"}}, "run_times": ["a search for a fragment's poses with the learned potential PET-MAD (83 atoms): 1,126 s on 16 vCPUs (AMD EPYC).", "a search for a step's saddles with the learned potential PET-MAD (83 atoms): 2,060 s on 16 vCPUs (Intel Xeon).", "rev-vdW-DF2 search for a saddle and its ends in our DFT code, with the learned potential PET-MAD choosing the steps, 2 runs (83 atoms): 1,029 to 6,593 s each on 16 vCPUs (Intel Xeon).", "rev-vdW-DF2 relaxation of a slab in our DFT code (64 atoms): 82 s on 16 vCPUs (Intel Xeon).", "rev-vdW-DF2 single point on a slab in our DFT code, with a search for lower electronic states, 3 runs (64 to 83 atoms): 138 to 594 s each on 16 vCPUs (Intel Xeon).", "r²SCAN+rVV10 single point on a slab in our DFT code, with a search for lower electronic states, 2 runs (64 to 83 atoms): 241 to 808 s each on 16 vCPUs (AMD EPYC).", "optB88-vdW single point on a slab in our DFT code, with a search for lower electronic states, 2 runs (64 to 83 atoms): 277 to 557 s each on 16 vCPUs (Intel Xeon).", "RPBE single point on a slab in our DFT code, with a search for lower electronic states, 2 runs (64 to 83 atoms): 124 to 363 s each on 16 vCPUs (AMD EPYC, Intel Xeon).", "searches for saddles and their ends with a learned potential, and not DFT (83 atoms): 21 s on one shared H100.", "rev-vdW-DF2 force constants of an adsorbate by finite differences in our DFT code, 4 runs (83 atoms): 536 to 1,470 s each on 16 vCPUs (AMD EPYC, Intel Xeon)."]}